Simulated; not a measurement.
{"formula": "Bi2Ti2O7", "space_group": "C2/m", "property": "doping limits", "method": {"name": "r²SCAN supercells of the charged native defects, at one k-point, corrected for their size, and set against HSE06's band edges", "program": "VASP 6.6.1, with our DFT code for the band edges and the permittivity, and pydefect 0.10.1 for the correction", "known_error": "Where two crystals' limits differed by 0.75 eV or more, the one with the lower value had reached the higher measured carrier density in 26 of 26 p-type pairs, mostly against three oxides, and 36 of 47 n-type ones, and in wide gaps the limits can be too hopeful by 0.7 eV or more."}, "notes": ["The limits are from vacancies of Bi, Ti and O; the vacancy of a whole Ti₂O₇ ion; interstitial Bi, Ti and O; the antisites O on Ti, O on Bi, Ti on O, Ti on Bi, Bi on O and Bi on Ti. Net charges are in brackets, with any spin. With its electrons paired, each is taken at its usual charges, or, if it has none, at growing charges of both signs, up to one that is too great for it, and beyond 4 only as far as its ions' full charges lead. Unpaired electrons are tried where one of those states has a level for them. A listed state needn't be the defect's stable one anywhere in the gap, and at a high charge may include carriers that the host traps beside it. No molecular ion was calculated as an interstitial. The supercell has 66 atoms, and its images lie 9.7 Å apart. There, at one mean-value k-point, away from Γ, VASP relaxed 101 defect structures with PBEsol, and then, with r²SCAN, each defect's best at each charge that it held. A relaxation stops, often at its first step in the second functional, once it is predicted to gain under 4 meV more in the first or 8 meV in the second, and that gain is counted. One that runs out of steps may have up to 50 meV left. The size correction (after Kumagai and Oba) uses a static permittivity of 14 to 42 by axis.", "A limit is the Fermi level at which the first of these native defects costs nothing, and says nothing of whether a dopant dissolves or is shallow.", "The remaining notes are on the crystal's structure and ground state.", "With spin–orbit coupling a gap in r²SCAN is usually too narrow, so it needn't be nearer the real one than the gap without."], "structure": {"cell": {"a": 7.598, "b": 8.203, "c": 5.18, "beta": 96.2}, "sites": [["Bi", "4g", 0, 0.2845, 0], ["Ti", "4i", 0.2391, 0, 0.4594], ["O", "2c", 0, 0, 0.5], ["O", "4i", 0.3922, 0, 0.7719], ["O", "8j", 0.2254, 0.3279, 0.7408]], "relaxed_in": "r²SCAN", "starting_structure": "a calculated one from the Alexandria database"}, "values": {"host_band_gap_eV": 3.86, "p_type_limit_above_valence_band_eV": null, "n_type_limit_below_conduction_band_eV": 1.56, "growth_for_these_limits": "the best for each doping"}, "ground_state": {"method": "r²SCAN", "program": "our DFT code", "energy_above_hull_meV_per_atom": 47, "magnetic_order": "none"}, "notes_on_the_results": {"notes": ["Aligned by the mean electrostatic potential, HSE06's valence-band top lies 0.40 eV below r²SCAN's, and its conduction-band bottom 0.36 eV above r²SCAN's, whose gap is 3.10 eV with the supercell's settings. These values leave out spin–orbit coupling, which narrows the ground state's gap by 0.32 eV. HSE06 can make a gap this wide too narrow, and both limits too hopeful. In our tests the limits were up to 0.7 eV too hopeful in main-group oxides and nitrides, and the gaps fell shortest in salts, while those of titanates and a tantalate were about right. The chemical potentials are bounded by the crystal's competing phases, calculated in our DFT code with r²SCAN at 0 K, and by O₂ at 1000 K and 1 bar, with free energies from CODATA and the NIST-JANAF tables. Any lower form of its own formula is ignored. These energies put the crystal 47 meV per atom above its competing phases of other formulas, so it is taken as level with them, which narrows the chemical potentials' range or fixes them.", "p-type limit: not settled, since the whole cell rearranged around one form of interstitial Ti (4+), which might pin first. The structures that did settle put it at 1.12 eV or more, counted from the valence-band top into the gap. With the Fermi level at that value, the O vacancy (2+) costs nothing. This is with chemical potentials, counted from the elements at 0 K, of −1.72 eV for Bi, −7.81 eV for Ti and −1.10 eV for O, in equilibrium with O₂ gas at 1000 K and 1 bar, solid Bi₄Ti₃O₁₂ from the Materials Project and solid Bi₂Ti₄O₁₁ from the Materials Project.", "In that growth, with the Fermi level at the valence-band top, the formation energies, in the order in which the donors would pin it, are −2.25 eV for the O vacancy (2+), −4.90 eV for the Ti₂O₇ vacancy (6+), −0.66 eV for Ti on Bi (+), −2.97 eV for the Ti₂O₇ vacancy (5+, spin 1/2), −1.29 eV for interstitial Ti (4+), −0.37 eV for Bi on O (4+, spin 1/2), 0.79 eV for interstitial Ti (3+, spin 1/2), 0.98 eV for Bi on O (3+), 0.77 eV for Bi on Ti (+), 0.84 eV for the O vacancy (+, spin 1/2), 4.10 eV for O on Ti (4+), 4.97 eV for O on Bi (4+, spin 1/2), 4.37 eV for O on Ti (3+, spin 1/2), 4.70 eV for Ti on O (3+, spin 1/2), 5.08 eV for O on Bi (3+), 3.53 eV for Bi on O (2+, spin 1/2), 4.85 eV for O on Ti (2+), 5.33 eV for O on Bi (2+, spin 1/2), 7.06 eV for Ti on O (2+), 5.35 eV for Bi on O (+), 5.51 eV for O on Ti (+, spin 1/2), 5.76 eV for O on Bi (+) and 9.49 eV for Ti on O (+, spin 1/2). For interstitial Bi (5+), interstitial Bi (3+), a lower form of Ti on O (2+), Ti on O (4+), Ti on O (6+), a lower form of Bi on O (+) and Bi on O (5+) there is only a rough estimate from PBEsol, by which each would pin the Fermi level later. Around the O vacancy (2+), one Ti atom nearby moves 1.0 Å away from the site, and then has 4 O at 1.76 to 1.87 Å.", "n-type limit: 1.56 eV, counted from the conduction-band bottom into the gap. With the Fermi level there, interstitial O (2−) costs nothing. This is with chemical potentials, counted from the elements at 0 K, of 0.00 eV for Bi, −5.52 eV for Ti and −2.25 eV for O, in equilibrium with elemental Bi, solid Bi₄Ti₃O₁₂ from the Materials Project and solid Bi₂Ti₄O₁₁ from the Materials Project.", "In that growth, with the Fermi level at the conduction-band bottom, the formation energies, in the order in which the acceptors would pin it, are −3.12 eV for interstitial O (2−), −4.77 eV for O on Bi (5−), −2.53 eV for the Bi vacancy (3−), −3.21 eV for the Ti vacancy (4−), −0.66 eV for Bi on Ti (−), −2.06 eV for O on Bi (4−, spin 1/2), −0.30 eV for the Ti vacancy (3−, spin 1/2), −0.39 eV for O on Ti (4−), 0.03 eV for interstitial O (−, spin 1/2), 0.64 eV for O on Bi (3−), 1.89 eV for O on Ti (3−, spin 1/2), 3.28 eV for O on Bi (2−, spin 1/2), 4.49 eV for O on Ti (2−), 3.31 eV for Bi on O (−), 8.27 eV for Ti on O (2−), 6.39 eV for O on Bi (−), 6.62 eV for O on Ti (−, spin 1/2) and 8.95 eV for Ti on O (−, spin 1/2). For O on Ti (6−), O on Ti (5−), a lower form of Ti on O (2−), Ti on O (4−), Ti on O (3−) and Bi on O (3−) there is only a rough estimate from PBEsol, by which each would pin the Fermi level later. Interstitial O (2−) has 2 Ti at 1.96 to 2.01 Å, and one O atom has moved 1.2 Å away from it.", "The remaining notes are on the crystal's structure and ground state.", "Another structure of this formula, one from the Materials Project in space group Pna2_1, lies 29 meV per atom below the crystal.", "Without spin–orbit coupling, a wide gap in r²SCAN of an oxide of Bi is typically within about 10% of the measured edge of absorption."]}, "run_times": {"this_property": ["Our DFT code, r²SCAN single point (11 atoms, 54 k-points): 7 s on 4 vCPUs (AMD EPYC).", "Our DFT code, HSE06 single point with band energies (11 atoms, 36 k-points, bands at 4 k-points): 45 s on 16 vCPUs (AMD EPYC).", "Our DFT code, r²SCAN single point with band energies (11 atoms, 128 k-points, bands at 4 k-points): 8 s on 4 vCPUs (AMD EPYC).", "Our DFT code, r²SCAN DFPT Γ-point phonons, permittivity and Born charges with their ground state (11 atoms, 54 k-points, further k-points of its own for the field's response): 20 s on 16 vCPUs (AMD EPYC).", "pydefect, finite-size charge corrections, 142 runs: 2 to 7 s each on 4 vCPUs, summing to 6.3 min.", "Its runs, timed or not, include those on the perfect crystal, and any on an element, but not those behind its hull of competing phases."]}}